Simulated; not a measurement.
{"formula": "C26H24N2O4", "space_group": "P-1", "property": "refractive index and optical absorption", "method": {"name": "r²SCAN+rVV10 by independent particles, moved to HSE06's gap, without excitons, local fields, phonons or spin–orbit coupling", "program": "dft", "known_error": "In our tests on three crystals of molecules or rare-gas atoms the refractive index was 6 to 9% too high, partly because their relaxed cells are denser than the measured ones."}, "notes": ["Local fields, which are strong in a molecule or a molecular ion, would lower the index most along its bonds, and can halve the birefringence, though they hardly changed a carbonate's.", "The onsets rest on HSE06's gap, which is too narrow in such crystals, and leave out excitons, which lower a real edge and so take back much of that error, or reverse it. In our two tests, that gap lay 0.3 and 0.4 eV above the measured edge of absorption.", "The remaining notes are on the crystal's structure and ground state.", "In a crystal of molecules, the gap in r²SCAN+rVV10 was typically 35 to 45% narrower than by G₀W₀ in our tests."], "structure": {"cell": {"a": 6.322, "b": 6.774, "c": 12.26, "alpha": 77.47, "beta": 81.33, "gamma": 80.06}, "sites": [["C", "2i", 0.0335, 0.0805, 0.3364], ["C", "2i", 0.0385, 0.2373, 0.3919], ["C", "2i", 0.1517, 0.6713, 0.5545], ["C", "2i", 0.1634, 0.9837, 0.667], ["C", "2i", 0.1708, 0.146, 0.7304], ["C", "2i", 0.1952, 0.5742, 0.8802], ["C", "2i", 0.1963, 0.7315, 0.9354], ["C", "2i", 0.347, 0.7375, 0.556], ["C", "2i", 0.3529, 0.8926, 0.6126], ["C", "2i", 0.3897, 0.972, 0.998], ["C", "2i", 0.3907, 0.8013, 0.9377], ["C", "2i", 0.4234, 0.2945, 0.117], ["C", "2i", 0.4373, 0.4532, 0.1693], ["H", "2i", 0.0482, 0.5153, 0.8758], ["H", "2i", 0.0477, 0.7999, 0.9777], ["H", "2i", 0.1476, 0.5496, 0.5106], ["H", "2i", 0.1804, 0.0055, 0.2958], ["H", "2i", 0.1911, 0.288, 0.3942], ["H", "2i", 0.2671, 0.2482, 0.119], ["H", "2i", 0.2868, 0.106, 0.9563], ["H", "2i", 0.2939, 0.534, 0.2099], ["H", "2i", 0.3069, 0.9294, 0.0832], ["H", "2i", 0.3606, 0.3192, 0.7651], ["H", "2i", 0.4939, 0.6703, 0.5116], ["H", "2i", 0.5037, 0.9455, 0.615], ["O", "2i", 0.013, 0.2157, 0.7894], ["O", "2i", 0.3624, 0.2044, 0.7183], ["N", "2i", 0.3754, 0.4823, 0.8291]], "relaxed_in": "r²SCAN+rVV10", "starting_structure": "a measured one from the Crystallography Open Database"}, "values": {"refractive_index_at_long_wavelengths": 1.78, "electronic_permittivity": 3.16, "refractive_index_at_589_nm": 1.82, "refractive_index_at_589_nm_by_polarisation": {"at 43° from c": 1.52, "at 10° from a": 1.92, "at 33° from b": 1.99}, "birefringence_at_long_wavelengths": 0.425, "birefringence_at_589_nm": 0.472, "abbe_number": 24, "onset_of_direct_absorption_at_1_per_μm_eV": 4.75, "onset_above_band_gap_eV": 0.12, "onset_of_direct_absorption_at_10_per_μm_eV": 4.92, "direct_absorption_at_589_nm_per_μm": 0, "efficiency_of_an_ideal_solar_cell_0.5_μm_thick_by_direct_absorption_percent": 0.0}, "ground_state": {"method": "r²SCAN+rVV10", "program": "dft", "energy_above_hull_meV_per_atom": 166, "magnetic_order": "none"}, "notes_on_the_results": {"notes": ["Every transition is moved up by 0.77 eV, which makes the least direct gap 4.67 eV, as in HSE06. The band gap in HSE06 is 4.63 eV, and without phonons nothing is absorbed between the two.", "The transition across r²SCAN+rVV10's least direct gap, at Γ, is forbidden or nearly so: its Kane energy 2|p|²/m is under 0.01 eV. The first transition at that point whose mean Kane energy is 1 eV or more lies 0.30 eV higher.", "Some polarisation reaches 1 per μm at 4.72 eV, and at 4.92 eV all of them do, a spread of 0.20 eV. The first polarisation lies at 26° from b and the last at 45° from c, 85° apart.", "Up to 12 eV, the mean ε₂, smoothed by 0.1 eV, has peaks of 7.4 at 6.2 eV and 1.0 at 8.9 eV.", "The remaining notes are on the crystal's structure and ground state.", "Its volume ends 5% smaller than in the measured structure from which it began. The calculation leaves out thermal and zero-point expansion."]}, "run_times": {"this_property": ["HSE06 single point with band energies (56 atoms, 18 k-points, bands at 7 k-points): 38 s on 32 vCPUs (Intel Xeon).", "r²SCAN+rVV10 single point with independent-particle optics (56 atoms, 40 k-points, 20-point k-mesh for the optics, 209 bands, k·p interpolation between the k-points): 21 s on 16 vCPUs (AMD EPYC).", "r²SCAN+rVV10 single point with independent-particle optics (56 atoms, 40 k-points, 1 k-point for the optics, 82 empty bands): 54 s on 16 vCPUs (Intel Xeon).", "Together these used 40 vCPU-minutes."]}}